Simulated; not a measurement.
{"film": "amorphous Nb₂O₅", "guest": "Co", "charge": "+2", "method": "Plane-wave PAW DFT in our DFT code, at Γ, in fixed periodic cells with one added atom of the guest. Many starts were proposed by a learned potential, and r²SCAN found every structure here, with a cutoff of 330 eV, coarse grids and a held total spin. Energies are single points at those structures, with a free spin and the program's search for lower electronic states, in r²SCAN, r²SCAN+rVV10 and PBEsol at 570 eV, and in HSE06 and DD-PBE0 at 510 eV. (The cutoffs are smooth, and the program's warnings quote their upper ends, 10% higher.) Another method may prefer another site, spin or path than r²SCAN's. DD-PBE0 is PBE0 with 1/ε∞ of exact exchange, here 0.21. A full shell with a wide gap was tested for a magnetic state only in r²SCAN. There is no spin–orbit coupling, and no thermal or zero-point term. A cell's highest filled and lowest empty Kohn–Sham levels are given where they lie at the guest, shifted for its images, which can put them outside the gap.", "cells": "The film is modelled by 6 periodic cells, with no surface, which were chosen from 8 for a low energy and a wide gap. First the learned potential PET-MAD-S 1.6 quenched them from the melt at a median rate of about 60 K/ps, with springs to keep hot anions from pairing. r²SCAN, in an earlier build of our DFT code, then aged each by keeping whichever of over 100 local disturbances lowered it, and r²SCAN+rVV10 relaxed it to zero stress. This record uses 2 of them.", "check_against_measurements": "This film and charge haven't been checked. In the method's main check, which it missed, singly charged ions' barriers in SiO₂ and As₂Se₃ were about a quarter too low. Six looser comparisons were from 56% too low to 31% too high, and four disputed or doubtful measurements were missed by factors of 2 to 9.", "known_errors": "Cells' barriers scatter by a median 21% of their mean. A missed chain leaves a barrier too high, and a missed site too low. Searched twice as hard from another seed, 11 barriers under 2.8 eV moved by a mean of 7% (37% at worst). Higher ones are usually too high: 11 moved by a mean of 12% (39% at worst), mostly downwards. The RPA, at r²SCAN's structures, differed from 113 full shells' barriers by a mean of 4%, and VASP's r²SCAN from 14 barriers by 1%. In cells four times as large, 9 barriers at charge +1 moved by a mean of 1.4%, and 3 other saddles weren't found again. Real films have rarer and deeper traps, and other defects, than a few small cells do.", "film_alone": {"atoms_in_a_cell": {"Nb": 30, "O": 75}, "density_g_per_cm3": 4.68, "r²SCAN_permittivity_at_Γ_as_a_median_of_three_cells": {"static": 28.26, "optical": 4.8}, "gap_at_Γ_eV": {"r²SCAN": 3.12, "r²SCAN+rVV10": 3.12, "PBEsol": 2.72, "HSE06": 4.12, "DD-PBE0": 4.53}}, "definitions": "A cell's barrier is the highest top on the lowest chain of hops found that takes the guest from its lowest site to a site at least 10 Å away, and counts from the lowest site. The search, in r²SCAN, pulled the guest from the low sites in many directions, ran elastic bands between some of them, converged the saddles that mattered, and relaxed to both sides of each. The other methods were run only at the first site and r²SCAN's one or two highest tops, so they can miss their own highest. It's that atom's own barrier, with no field and no other defect. The charge is the whole cell's, and the barrier has no correction for its images. The film's strain energy is that of its atoms as they stand, with the guest taken away, over the untouched film. Its lasting change compares the last site with the first, each emptied and relaxed. Two of the film's atoms count as bonded up to 0.33 Å over their covalent radii's sum, unless both are Si, Ge, B or P and they share two or more N, O or C neighbours. A bond is listed as broken or made only if their distance also changes by over 0.5 Å, and a metal's contacts with metals, Si or Ge aren't listed.", "this_charge's_mean_energy_over_the_stablest_at_mid-gap_eV": {"r²SCAN": 0.0, "HSE06": 0.0}, "mean_barrier_eV": {"r²SCAN": 1.42, "r²SCAN+rVV10": 1.44, "PBEsol": 1.63, "HSE06": 1.42, "DD-PBE0": 1.38}, "methods_spread_percent_of_r²SCAN's": 18, "methods_agree_on_the_cells'_order": false, "rates": {"about": "log₁₀ of the rate a second of such a move, from each method's mean barrier, with an assumed prefactor of 10¹³ a second, no field, and the film and the charge unchanged. An error of 0.2 eV is 1.5 powers of ten at 400 °C.", "100 °C": {"r²SCAN": -6.2, "r²SCAN+rVV10": -6.4, "PBEsol": -9.0, "HSE06": -6.2, "DD-PBE0": -5.6, "r²SCAN's_slowest_and_fastest_cells": [-8.2, -4.1]}, "400 °C": {"r²SCAN": 2.4, "r²SCAN+rVV10": 2.2, "PBEsol": 0.8, "HSE06": 2.4, "DD-PBE0": 2.7, "r²SCAN's_slowest_and_fastest_cells": [1.3, 3.5]}}, "by_cell": {"cell 1": {"search": "1550 pulls and 40 bands met 363 sites and 117 converged saddles, in 41,558 force calls, of which the last 4,964 gained little or nothing. It had gone on from a lower site that was found after it first ended.", "barrier_eV": {"r²SCAN": 1.27, "r²SCAN+rVV10": 1.34, "PBEsol": 1.73, "HSE06": 1.16, "DD-PBE0": 1.12, "r²SCAN in VASP 6.6.1": 1.26}, "r²SCAN": {"lowest_site": {"film's_bonds_changed": {"broken": {"Nb–O": 2}, "made": {"Nb–O": 5}}, "neighbours_Å": "O 1.92, O 2.01, O 2.11, O 2.12, O 2.16, O 2.22", "guest's_Bader_charge_e": 1.43, "cell's_moment_μB": 3.0, "guest's_Hirshfeld_moment_μB": 2.62, "highest_filled_level": {"over_the_film's_valence_edge_eV": 1.08, "share_on_the_guest": 0.83}, "film's_strain_energy_eV": 1.83, "atoms_within_3.6_Å_of_the_guest_xyz": "O -1.89 -0.24 0.19; O 0.53 -1.62 1.07; O 1.89 0.84 0.41; O -0.04 0.98 -1.88; O -0.49 1.59 1.38; O 0.24 -1.63 -1.49; Nb 1.23 1.84 2.03; O 1.29 -0.02 2.85; Nb 0.72 -0.47 -3.06; Nb -2.58 1.66 0.87; O 2.31 0.20 -2.24; Nb 3.21 -0.26 -0.57; O -2.01 2.53 -0.66; Nb 1.01 -3.15 -0.22; O 2.62 -2.03 -0.54; Nb -0.48 2.85 -1.90; O -1.53 -0.80 -3.05"}, "highest_top": {"distance_from_the_lowest_site_Å": 6.2, "film's_bonds_changed_since_then": {"broken": {"Nb–O": 5}, "made": {"Nb–O": 2}}, "neighbours_Å": "O 2.01, O 2.01, O 2.04, O 2.29, O 2.36", "guest's_Bader_charge_e": 1.44, "cell's_moment_μB": 3.0, "guest's_Hirshfeld_moment_μB": 2.7, "highest_filled_level": {"over_the_film's_valence_edge_eV": 0.39, "share_on_the_guest": 0.8}, "lowest_empty_level": {"over_the_film's_valence_edge_eV": 2.51, "share_on_the_guest": 0.74}, "film's_strain_energy_eV": 2.23, "atoms_within_3.6_Å_of_the_guest_xyz": "O -1.05 -1.64 -0.49; O 0.52 0.12 -1.94; O -1.42 0.15 1.45; O -0.35 2.23 -0.36; O 1.77 -1.34 0.78; Nb 0.34 2.06 -2.18; Nb -2.41 -1.61 0.96; O -0.53 -2.36 1.89; O 2.82 -0.87 -1.80; Nb 1.19 -2.50 2.25"}, "hops": [{"top_eV": 0.42, "neighbours_at_the_top_Å": "O 1.90, O 2.01, O 2.07, O 2.14, O 2.18, O 2.25", "next_site_eV": 0.12, "neighbours_there_Å": "O 1.89, O 2.00, O 2.04, O 2.13, O 2.25, O 2.25", "guest_moves_Å": 0.1, "film's_largest_move_Å": 2.0}, {"top_eV": 0.36, "neighbours_at_the_top_Å": "O 1.95, O 2.01, O 2.08, O 2.16, O 2.19, O 2.25", "next_site_eV": 0.11, "neighbours_there_Å": "O 2.03, O 2.05, O 2.10, O 2.16, O 2.18, O 2.27", "guest_moves_Å": 0.2, "film's_largest_move_Å": 1.4}, {"top_eV": 1.02, "neighbours_at_the_top_Å": "O 1.88, O 1.91, O 2.06, O 2.37, O 2.40", "next_site_eV": 0.46, "neighbours_there_Å": "O 1.94, O 1.99, O 2.00, O 2.13, O 2.41, O 2.42", "guest_moves_Å": 3.1, "film's_largest_move_Å": 0.5}, {"top_eV": 1.13, "neighbours_at_the_top_Å": "O 1.97, O 1.99, O 1.99, O 2.00", "next_site_eV": 0.85, "neighbours_there_Å": "O 1.97, O 1.98, O 1.98, O 2.19, O 2.28", "guest_moves_Å": 2.8, "film's_largest_move_Å": 1.2, "lesser_sites_passed": 4}, {"top_eV": 1.27, "neighbours_at_the_top_Å": "O 2.01, O 2.01, O 2.04, O 2.29, O 2.36", "next_site_eV": 0.81, "neighbours_there_Å": "O 1.88, O 1.98, O 1.99, O 2.01", "guest_moves_Å": 3.0, "film's_largest_move_Å": 1.3, "lesser_sites_passed": 4}, {"top_eV": 1.25, "neighbours_at_the_top_Å": "O 1.91, O 1.97, O 2.04, O 2.10", "next_site_eV": 0.6, "neighbours_there_Å": "O 1.91, O 1.97, O 2.06, O 2.07, O 2.15", "guest_moves_Å": 3.1, "film's_largest_move_Å": 1.1, "lesser_sites_passed": 4}], "film's_bonds_changed_at_the_end": {"broken": {"Nb–O": 8}, "made": {"Nb–O": 4}}, "lasting_change_in_the_film_eV": -0.23}}, "cell 2": {"search": "245 pulls and 11 bands met 170 sites and 32 converged saddles, in 9,996 force calls, of which the last 4,327 gained little or nothing.", "barrier_eV": {"r²SCAN": 1.57, "r²SCAN+rVV10": 1.55, "PBEsol": 1.52, "HSE06": 1.68, "DD-PBE0": 1.64}, "r²SCAN": {"lowest_site": {"film's_bonds_changed": {"broken": {"Nb–O": 6}, "made": {"Nb–O": 2}}, "neighbours_Å": "O 1.90, O 1.92, O 1.96, O 2.01, O 2.33", "guest's_Bader_charge_e": 1.41, "cell's_moment_μB": 3.0, "guest's_Hirshfeld_moment_μB": 2.6, "highest_filled_level": {"over_the_film's_valence_edge_eV": 1.09, "share_on_the_guest": 0.8}, "lowest_empty_level": {"over_the_film's_valence_edge_eV": 2.82, "share_on_the_guest": 0.44}, "film's_strain_energy_eV": 1.43, "atoms_within_3.6_Å_of_the_guest_xyz": "O -1.81 0.33 0.45; O -0.19 1.00 -1.63; O -0.38 -1.84 -0.57; O 1.05 -0.37 1.67; O 1.97 -0.77 -0.98; O -0.65 2.82 0.56; Nb 2.91 -0.07 0.91; Nb -1.36 -2.80 0.69; Nb -0.45 2.91 -1.38; O -0.43 1.55 2.96; O 2.80 1.75 0.75; Nb 1.25 -2.62 -1.77; O -0.11 -1.62 -3.05; Nb -0.32 0.10 -3.45; Nb 0.33 0.01 3.49"}, "highest_top": {"distance_from_the_lowest_site_Å": 7.5, "film's_bonds_changed_since_then": {"broken": {"Nb–O": 2}, "made": {"Nb–O": 3}}, "neighbours_Å": "O 1.84, O 1.87, O 1.89", "guest's_Bader_charge_e": 1.33, "cell's_moment_μB": 3.0, "guest's_Hirshfeld_moment_μB": 2.59, "highest_filled_level": {"over_the_film's_valence_edge_eV": 0.44, "share_on_the_guest": 0.76}, "lowest_empty_level": {"over_the_film's_valence_edge_eV": 2.42, "share_on_the_guest": 0.62}, "film's_strain_energy_eV": 1.72, "atoms_within_3.6_Å_of_the_guest_xyz": "O -0.96 1.56 0.02; O 1.61 -0.89 -0.34; O -0.86 -1.69 -0.04; O 1.33 1.32 -1.79; Nb 2.87 0.32 -1.02; O 1.01 -2.26 1.83; Nb 0.96 -2.93 -0.05; Nb -2.53 1.49 -1.18; Nb -2.77 -1.77 -0.06; Nb -0.40 2.92 1.48; O -1.43 1.35 -2.71; O -3.32 0.33 0.30; O -2.74 -0.69 -1.85; O 0.10 0.10 3.37; O 1.38 2.13 2.26; O 0.62 -2.85 -2.00; O 1.14 3.35 0.23"}, "hops": [{"top_eV": 1.01, "neighbours_at_the_top_Å": "O 1.83, O 1.85, O 1.87, O 2.08", "next_site_eV": 0.46, "neighbours_there_Å": "O 1.90, O 1.93, O 2.00, O 2.02, O 2.08", "guest_moves_Å": 2.1, "film's_largest_move_Å": 0.6}, {"top_eV": 1.15, "neighbours_at_the_top_Å": "O 1.92, O 1.95, O 2.10, O 2.46", "next_site_eV": 0.83, "neighbours_there_Å": "O 1.98, O 1.98, O 2.07, O 2.11", "guest_moves_Å": 3.1, "film's_largest_move_Å": 0.6, "lesser_sites_passed": 3}, {"top_eV": 1.1, "neighbours_at_the_top_Å": "O 1.92, O 1.92, O 1.98, O 2.33", "next_site_eV": 0.56, "neighbours_there_Å": "O 1.89, O 1.97, O 1.98, O 2.03", "guest_moves_Å": 0.6, "film's_largest_move_Å": 1.1, "lesser_sites_passed": 1}, {"top_eV": 1.11, "neighbours_at_the_top_Å": "O 1.84, O 1.93, O 2.04, O 2.27", "next_site_eV": 0.57, "neighbours_there_Å": "O 1.99, O 2.02, O 2.04, O 2.04, O 2.19", "guest_moves_Å": 3.9, "film's_largest_move_Å": 1.3, "lesser_sites_passed": 6}, {"top_eV": 1.57, "neighbours_at_the_top_Å": "O 1.84, O 1.87, O 1.89", "next_site_eV": 0.44, "neighbours_there_Å": "O 2.06, O 2.07, O 2.10, O 2.10, O 2.11, O 2.18", "guest_moves_Å": 3.5, "film's_largest_move_Å": 0.7, "lesser_sites_passed": 3}, {"top_eV": 1.43, "neighbours_at_the_top_Å": "O 1.92, O 1.93, O 1.96, O 1.98", "next_site_eV": 0.71, "neighbours_there_Å": "O 1.97, O 2.11, O 2.12, O 2.18, O 2.19, O 2.20", "guest_moves_Å": 3.5, "film's_largest_move_Å": 0.4, "lesser_sites_passed": 1}], "film's_bonds_changed_at_the_end": "none", "lasting_change_in_the_film_eV": 0.0}}}, "run_times": ["further relaxations at one charge, in r²SCAN at the searches' cutoff, in our DFT code, 2 runs (106 atoms): 184 to 227 s each on one H100.", "a stretch of the search for hops, in r²SCAN at the searches' cutoff, in our DFT code, 7 runs (106 atoms): 207 to 4,227 s each on one H100.", "bands that could complete a lower chain, in r²SCAN at the searches' cutoff, in our DFT code, 4 runs (106 atoms): 121 to 244 s each on one H100.", "relaxations of the film with the guest taken out, in r²SCAN at the searches' cutoff, in our DFT code, 3 runs (105 atoms): 136 to 280 s each on 4 vCPUs (AMD EPYC 9755).", "single points in r²SCAN, with the search for lower states, in our DFT code, 9 runs (105 to 106 atoms): 203 to 1,635 s each on 8 vCPUs (AMD EPYC 9755).", "single points in r²SCAN, then r²SCAN+rVV10, then PBEsol, with the search for lower states, in our DFT code, 6 runs (106 atoms): 432 to 881 s each on 8 vCPUs (AMD EPYC 9755).", "single points in HSE06, then DD-PBE0, with the search for lower states, in our DFT code, 6 runs (106 atoms): 34 to 66 s each on one H100."]}